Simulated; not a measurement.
{"formula": "Cd3ZnS4", "space_group": "P-43m", "property": "band gap's change with temperature", "method": {"name": "the non-adiabatic theory of Allen, Heine and Cardona, with r²SCAN's electrons and harmonic phonons from displaced atoms in a supercell, and a learned potential's thermal expansion", "program": "VASP 6.6.1, with our DFT code for the Born charges, the electronic permittivity and the expansion's effect on the gap; UPET 0.3.1 for the learned potentials; phonopy 4.13.0 to test the phonons; and our own scripts for the force constants, the longest polar waves, Fröhlich's estimate and the expansion", "known_error": "In our tests on tetrahedral group IV, III–V and II–VI semiconductors, 12 slopes near 300 K were typically 12% off measurement, mostly too gentle, and 15 zero-point shifts 40% off (most against the values in Miglio et al., arXiv:2011.12765), mostly too large in size, but other crystals may err far more: in LiH the method missed nearly all of the gap's measured fall from 0 to 300 K."}, "notes": ["Each shift, and each change of the cell, is from the static crystal, whose atoms are at rest. A band edge's shift is positive upward in energy. The edges' wave vectors are the ground state's, and a real or warm crystal may order its valleys otherwise. Excitons, spin–orbit coupling and the phonons' anharmonicity are left out.", "The thermal expansion is by the quasi-harmonic approximation to first order, in the learned potential PET-OMAD, on a structure that the potential relaxed and DFT didn't. Its strains are put on the cell that is given, and DFT gives their effect on the gap.", "Such potentials' expansions are typically 10 to 20% off measurement, and sometimes far more.", "The phonons were calculated in one supercell, of 64 atoms and with one wave vector for its electrons, and interpolated to a mesh of 16×16×16, with a correction for longer polar waves.", "A broadening of the levels by 20 meV leaves the polar phonons' part of the slope unsure by about 20%, and usually too steep.", "The interpolation has the atoms' dipoles but not their quadrupoles, which overstates the piezoelectric coupling to sound, and can steepen the gap's fall by a few hundredths of a meV/K.", "Fröhlich's binding, αħω, is what the field of the polar phonons alone would give a carrier at its band edge, and is only for comparison. Its mass is the square of the mean of √m over directions and over the edge's bands, a polar phonon's energy from the edge.", "The gap at 300 K is the ground state's gap plus the shift, so it has that gap's error.", "The remaining notes are on the crystal's structure and ground state.", "The gap in r²SCAN is typically 20 to 30% too narrow, by our tests."], "structure": {"cell": {"a": 5.753}, "sites": [["Cd", "3c", 0, 0.5, 0.5], ["Zn", "1a", 0, 0, 0], ["S", "4e", 0.2365, 0.2365, 0.2365]], "relaxed_in": "r²SCAN", "starting_structure": "a calculated one from the Materials Project"}, "values": {"slope_at_300_K_meV_per_K": -0.4, "zero_point_shift_meV": -103, "shift_at_300_K_meV": -181, "change_from_0_to_300_K_meV": -78, "band_gap_at_300_K_in_r²SCAN_eV": 1.56, "by_vibrations_at_a_fixed_lattice": {"slope_at_300_K_meV_per_K": -0.36, "zero_point_shift_meV": -91, "shift_at_300_K_meV": -165}, "by_thermal_expansion": {"slope_at_300_K_meV_per_K": -0.04, "zero_point_shift_meV": -13, "shift_at_300_K_meV": -17}, "valence_edge_at_a_fixed_lattice": {"at": "Γ", "slope_at_300_K_meV_per_K": 0.18, "zero_point_shift_meV": 53, "shift_at_300_K_meV": 87}, "conduction_edge_at_a_fixed_lattice": {"at": "Γ", "slope_at_300_K_meV_per_K": -0.18, "zero_point_shift_meV": -38, "shift_at_300_K_meV": -77}, "frohlich_coupling": {"hole": 1.3, "electron": 0.56}, "frohlich_binding_meV": {"hole": 48, "electron": 21}, "frohlich_mass_m_e": {"hole": 0.88, "electron": 0.16}, "mean_electronic_permittivity": 5.5, "mean_static_permittivity": 9.1, "mean_polar_phonon_meV": 37, "mean_phonon_meV": 22, "rms_displacement_along_one_axis_pm": {"S": {"0 K": 5.2, "300 K": 10.6}, "Zn": {"0 K": 4.9, "300 K": 11.6}, "Cd": {"0 K": 4.6, "300 K": 12.3}}, "volume_change_in_a_learned_potential_percent": {"0 K": 0.47, "300 K": 0.61}}, "ground_state": {"method": "r²SCAN", "program": "our DFT code", "energy_above_hull_meV_per_atom": 13, "band_gap_eV": 1.74, "magnetic_order": "none"}, "notes_on_the_results": {"notes": ["A second learned potential, PET-MAD, gives its own expansion, likewise of a structure that it relaxed, which moves the gap by −12 meV at 0 K and −17 meV at 300 K, with a slope of −0.039 meV/K.", "Halving that mesh moves the shifts at 0 and 300 K by 14 and 6 meV, and the slope by 0.04 meV/K.", "In VASP's runs for the vibrations, the gap between the wave vectors of the ground state's edges is 1.73 eV before any shift."]}, "run_times": {"this_property": ["Our DFT code, r²SCAN single point, 8 runs (8 atoms): from 7 s (5×5×5 k-mesh) to 8 s (256 k-points) on 4 vCPUs (AMD EPYC), summing to 60 s.", "Our DFT code, r²SCAN DFPT permittivity and Born charges with their ground state (8 atoms, 5×5×5 k-mesh, further k-points of its own for the field's response): 42 s on 4 vCPUs (AMD EPYC).", "The learned potential PET-OMAD, relaxation, and quasi-harmonic phonons in supercells (8-atom unit cell): 38 s on 4 vCPUs (AMD EPYC).", "Our DFT code, r²SCAN single point with band energies, 7 runs (8 atoms, 54 k-points, bands at 26 k-points): 8 to 9 s each on 4 vCPUs (AMD EPYC), summing to 58 s.", "The learned potential PET-MAD, relaxation, and quasi-harmonic phonons in supercells (8-atom unit cell): 53 s on 4 vCPUs (AMD EPYC)."]}}